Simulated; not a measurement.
{"formula": "V2PdN", "space_group": "Pmmn", "property": "magnetic ground state among collinear orders", "method": {"name": "r²SCAN", "program": "dft", "known_error": "On metals of V to Ni other than oxides and halides in our tests, it told rightly whether a magnet has a net moment or is an antiferromagnet in 82 of 96, made strong magnets' net moments 14% too large on average, and gave moments to 13 of 22 that have no magnetic order. Its competing phases and elements may have used any of our builds. Put on one zero, their energies agreed within 0.13 meV per atom in nine of ten, but about one magnetic run in fifty ended in another state."}, "notes": ["The moments are spins alone, and a site's is that within a sphere whose radius is about 0.4 of its atom's shortest bond.", "A label such as V1 counts that element's sites, in the structure's order.", "Plain r²SCAN's moments in the antiferromagnetic metals that we tested were about right where the measured ones are large, but 1 to 2 μB too high where those are about 2 μB or less. Plain r²SCAN also gives moments, small or large, to many metals that have no magnetic order."], "caution": "Some of these results are doubtful; see the notes after them.", "structure": {"origin_choice": 2, "cell": {"a": 2.829, "b": 3.966, "c": 8.24}, "sites": [["V", "2a", 0.25, 0.25, 0.0739], ["V", "2a", 0.25, 0.25, 0.7355], ["Pd", "2a", 0.25, 0.25, 0.4125], ["N", "2b", 0.25, 0.75, 0.0986]], "relaxed_in": "r²SCAN", "starting_structure": "a calculated one from the Alexandria database"}, "values": {"magnetic_order": "antiferromagnetic", "kind_of_order_is_decided_in_this_method": true, "net_moment_μB_per_formula_unit": 0.0, "site_moments_μB": {"V1": [0.25, -0.25], "V2": [0.82, -0.82], "Pd": [0.04, -0.04]}, "list_of_orders": [{"order": "the ground state's order (spins opposed in none of the V2–V2 pairs at 2.83 Å, none at 3.97 Å, all at 4.57 Å and none at 4.99 Å)", "energy_meV_per_magnetic_atom": -13.3}, {"order": "spins opposed in all of the V2–V2 pairs at 2.83 Å, none at 3.97 Å, half at 4.57 Å and half at 4.99 Å (0.6 μB on V)", "energy_meV_per_magnetic_atom": -9.4}, {"order": "spins opposed in none of the V2–V2 pairs at 2.83 Å, none at 3.97 Å, all at 4.57 Å and all at 4.99 Å (0.6 μB on V)", "energy_meV_per_magnetic_atom": -8.7}, {"order": "spins opposed in none of the V2–V2 pairs at 2.83 Å, all at 3.97 Å, half at 4.57 Å and half at 4.99 Å", "energy_meV_per_magnetic_atom": -6.6}, {"order": "parallel spins (0.6 μB on V)", "energy_meV_per_magnetic_atom": 0}]}, "ground_state": {"method": "r²SCAN", "program": "dft", "energy_above_hull_meV_per_atom": 48}, "notes_on_the_results": {"notes": ["By their coarse meshes of k-points, the list's energies can be several meV off.", "Spins are parallel out to 3.97 Å, and opposed in all of the V2–V2 pairs at 4.58 Å and in none at 4.87 Å. That leaves out the V atoms with smaller moments. The spins form (001) layers 3.9 to 4.4 Å apart, two up and two down. The pairs that N bridges at over 140° are V–N–V at 3.97 Å (168 to 179°), 2/3 opposed.", "This is the lowest state found from 22 collinear starts. The list's distances and energies, per magnetic atom, are from rougher runs with fewer k-points, on the structure relaxed from parallel spins. With the two compared states relaxed and with the full k-points, this state lies 16.3 meV per magnetic atom below parallel spins. The list leaves out further states, from −5.0 up. The atoms that count as magnetic here are half of the V."]}}